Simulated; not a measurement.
{"formula": "Cs2CaCu2Cl6", "space_group": "C2/m", "property": "spin–orbit splittings at the band edges", "method": {"name": "r²SCAN with spin–orbit coupling", "program": "dft", "known_error": "In our tests on 11 semiconductors with no atom heavier than tellurium, r²SCAN's split-off energies were typically 5% under the measured ones (in Carrier and Wei, arXiv:cond-mat/0403409), while its gaps are usually too narrow, and its spin splittings have had only one test against measurement (Sakano et al., arXiv:1205.3005)."}, "notes": ["The bands, and so the gap, were made self-consistent with spin–orbit coupling, with no atom moved.", "The crystal has an inversion, which with time reversal keeps every level twofold, so no band's spins are split.", "Coordinates of k are in the reciprocal axes of the conventional cell.", "The remaining notes are on the crystal's structure and ground state.", "r²SCAN binds monovalent Cu in halides too weakly against divalent Cu and the metal, by 0.3 to 0.5 eV for each Cu atom in our tests against measurement. So it makes the real CuCl, CuBr and CuI unstable, and halides with less Cu too stable.", "r²SCAN+rVV10 puts Cu's and Ag's filled d levels too high, so such a compound's gap is typically 1 to 2 eV too narrow, and can close."], "structure": {"cell": {"a": 12.938, "b": 7.467, "c": 7.565, "beta": 122.29}, "sites": [["Cs", "4i", 0.2383, 0, 0.7202], ["Ca", "2a", 0, 0, 0], ["Cu", "4i", 0.4377, 0, 0.2965], ["Cl", "4i", 0.2465, 0, 0.2224], ["Cl", "8j", 0.0193, 0.2457, 0.2759]], "relaxed_in": "r²SCAN+rVV10", "starting_structure": "a calculated one from the Alexandria database"}, "values": {"r²SCAN_gap_without_the_coupling_eV": 2.95, "r²SCAN_gap_with_the_coupling_eV": 2.89, "valence_top_at": "zone-boundary point k = (0, 0, 0.5)", "conduction_bottom_at": "Γ", "valence_spin_splitting_meV": 0, "valence_spin_splitting_coefficient_α_eV_Å": 0, "conduction_spin_splitting_meV": 0, "conduction_spin_splitting_coefficient_α_eV_Å": 0}, "ground_state": {"method": "r²SCAN+rVV10", "program": "dft", "energy_above_hull_meV_per_atom": 38, "magnetic_order": "none"}, "notes_on_the_results": {"notes": ["Without the coupling, neither edge is a threefold level that lies clear of the other bands, so no split-off energy is given."]}, "run_times": {"this_property": ["r²SCAN single point, 2 runs (11 atoms): 12 s (3×3×3 k-mesh) and 27 s (5×5×5 k-mesh) on 4 vCPUs (Intel Xeon).", "r²SCAN single point with band energies (11 atoms, 3×3×3 k-mesh, bands at 85 k-points): 14 s on 16 vCPUs (Intel Xeon).", "r²SCAN single point with band energies (11 atoms, 3×3×3 k-mesh, bands at 21 k-points): 17 s on 4 vCPUs (Intel Xeon).", "r²SCAN+SOC single point with band energies (11 atoms, 3×3×3 k-mesh, with a search for the band edges over many further k-points): 10 s on 16 vCPUs (Intel Xeon).", "Together these used 10 vCPU-minutes."]}}